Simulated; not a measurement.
{"title": "Co-reactant's ligand exchange, on α-cristobalite SiO₂(101) with 4.9 single silanols per nm²: first SiMe₂(NMe₂)₂ binds at O–H and loses NMe₂ as HNMe₂; and in this step H₂O₂ replaces the grafted group's NMe₂ with OOH, releasing HNMe₂", "sort": "co-reactant's ligand exchange", "process": "Steps of this sort occur in a co-reactant's half-cycle of atomic layer deposition. These molecules and this surface are one of many combinations that were calculated for comparison, and need not be a working process.", "equation": "O–SiMe₂(NMe₂)* + H₂O₂ → O–SiMe₂(OOH)* + HNMe₂", "notation": "A star marks what is bound to the surface. The atoms before a grafted atom count the surface's hydrogens that its ligands have taken, and it may be bonded to more. Me is methyl and NMe₂ is dimethylamido.", "surface": "α-cristobalite SiO₂(101) with 4.9 single silanols per nm², carrying the product of O–H* + SiMe₂(NMe₂)₂ → O–SiMe₂(NMe₂)* + HNMe₂. Its Si atom is bonded to one O of the face's own", "molecules": ["SiMe₂(NMe₂)₂, bis(dimethylamino)dimethylsilane", "H₂O₂, hydrogen peroxide", "HNMe₂, dimethylamine"], "series": [{"series": "on α-cristobalite SiO₂(101) with 4.9 single silanols per nm²: first a precursor of Si binds at O–H and loses NMe₂ as HNMe₂; and in this step H₂O₂ replaces the grafted group's NMe₂ with OOH, releasing HNMe₂", "what_changes": "the rest of the precursor", "here": "SiMe₂(NMe₂)₂"}, {"series": "on α-cristobalite SiO₂(101) with 4.9 single silanols per nm²: first SiMe₂(NMe₂)₂ binds at O–H and loses NMe₂ as HNMe₂; and in this step HY replaces the grafted group's NMe₂ with Y, releasing HNMe₂", "what_changes": "the molecule HY", "here": "H₂O₂"}], "method": {"slab": "The slab was cut from the bulk crystal, with two sheets of tetrahedra. Its lowest layers are held at the bulk's places, and their cut bonds are capped with H. Its top was annealed with the learned potential PET-MAD-S 1.6, and r²SCAN+rVV10 then chose among several forms. The cell has r²SCAN+rVV10's own lattice constants. For this record DFT relaxed all but the 40 held atoms of the slab's 129 (Si₃₃C₄H₂₇NO₆₄), in a periodic cell of 12.86 by 12.86 Å at 99° (1.63 nm²) that is 27.5 Å high.", "dft": "Plane-wave PAW DFT in our DFT code, with a cutoff of 540 eV (around which the plane waves fade out), the Γ point alone, Gaussian smearing of 0.01 eV and a dipole correction. Each gas is one molecule in a box, at the same cutoff. Structures were converged on r²SCAN+rVV10's own forces, to 0.03 eV/Å unless a doubt says otherwise, by our optimiser, in which a learned potential only chooses the next point. Each energy is then a single point with a search for lower electronic states, magnetic ones included. The values in HSE06-D3(BJ), rev-vdW-DF2, RPBE and ωB97M-V are such single points on r²SCAN+rVV10's structures, and not those methods' own minima or saddles. RPBE has no dispersion term, so can put a state that dispersion binds, as it does a large adsorbed molecule, far too high.", "search": "Paths were searched with the potential PET-MAD (PET-MAD-S 1.6, learned from r²SCAN without spin), with D3(BJ) added. From 3 choices of reacting atoms it relaxed 238 poses with the bonds half made, tried to climb from 33 of them to saddles, and drove the bonds from 20 other starts, and found 28 paths, repeats included. The choices were of these sorts: at the grafted Si, with the molecule's hydrogen going straight to the NMe₂; at the grafted Si, with the molecule's proton passed on by an OH bonded to one Si. A second learned potential made 137 further searches for saddles and relaxed 200 poses of the adsorbed gas. 6 of the lowest paths were then tried in DFT. The record gives one that runs downhill from the gas if there is one, and otherwise the lowest, preferring those without side reactions. Each saddle has a negative curvature in DFT, and was followed down on both sides. A lower path, or another reaction altogether, may exist. Any barrier between the gas and the path's start wasn't searched for in DFT.", "clusters": "A value “on a cluster” is the slab's in ωB97M-V, plus the named method's less ωB97M-V's on C4H19NO4Si2, which is cut from each structure around the reacting atoms, with H on its 4 cut bonds. A gas is its own cluster. Those runs are our DFT code's, all-electron and scalar-relativistic, with the functionals in x2c-TZVPPall with added diffuse functions, and with no counterpoise correction. CCSD(T) is on restricted Hartree–Fock orbitals, with a frozen core and frozen natural orbitals, in x2c-TZVPPall, and MP2 adds the step to x2c-QZVPPall with diffuse functions, without extrapolating. Whatever the cluster leaves out, such as most of a molecule's binding by dispersion, stays the hybrid's. As a test of the cut, the change from r²SCAN+rVV10 to ωB97M-V in the reaction energy differs by 0.05 eV between cluster and slab, or 15% of that value.", "warnings": "The optimiser's points go through the program's interface for dynamics, which can warn of a trajectory's energy whenever the search jumps to an unrelated structure. A real change of electronic state at a given structure shows against its single point, and is then listed as a doubt."}, "known_errors": ["This sort of step missed our check against measurements. Against 4 measured apparent activation energies, of silanes with silica's OH and of water with Al–CH₃, with zero-point terms added, r²SCAN+rVV10 was off by 0.27 eV on average (31% of their mean size), and too low in 2. On the same structures the error was 0.26 eV (30%) in HSE06-D3(BJ), 0.28 eV (33%) in rev-vdW-DF2, 0.48 eV (56%) in RPBE. Of 5 differences over 0.3 eV between those cases, r²SCAN+rVV10 had the right sign in 3, and was off by 0.45 eV (55%) on average. One reference was measured in supercritical CO₂, and one is our slope through two measured rates. No barrier of a metal precursor, or on a nitride, was checked. As a rough test of energies, one molecule's ligand exchanges in r²SCAN+rVV10 released this share of a whole cycle's measured heat, which includes the film's condensation: 72% for Al₂O₃.", "In 97 random steps of this kind, searched with one potential, a second search with twice the tries found a path more than 0.1 eV lower, or one with no barrier, in 16, where barriers averaged 0.9 eV. Three slower ones hadn't ended, and neither search can find a mechanism that wasn't among its routes.", "On our structures, mostly of non-metals, VASP's single points repeated 133 of r²SCAN+rVV10's barriers to 0.008 eV on average (1% of their mean size), and 159 reaction energies to 0.012 eV (1%). A finer k-mesh moved such values by under 0.01 eV on average (under 1%), and by 0.17 eV at most.", "Energies are electronic ones, extrapolated to no smearing, with no zero-point, thermal or entropy terms and no spin–orbit coupling. They hold for this slab and coverage, and the slab's size wasn't varied for this case."], "doubts": ["Some of these results are doubtful; see the notes after them."], "reacting_bonds": {"site_and_mechanism": "at the grafted Si, with the molecule's proton passed on by an OH bonded to one Si", "bonds_to_form": ["Si112–O130", "H132–O98", "H102–N122"], "bonds_to_break": ["O130–H132", "O98–H102"], "bonds_free_to_break_or_stay": ["Si112–N122"]}, "outcome": "Three saddles were found on the path. The path's largest rise is from the path's end to the products apart.", "values": [{"quantity": "barrier", "definition": "The energy of saddle 2 less that of the adsorbed complex. It's the path's largest rise from a minimum to a later saddle. The path itself starts 0.61 eV above the latter, and no barrier between those two was calculated.", "eV": null}, {"quantity": "saddle's energy from the gas", "definition": "The energy of saddle 2 less that of the reactants apart. It's negative where the saddle lies below the gas's level.", "eV": null}, {"quantity": "reverse barrier", "definition": "The energy of saddle 2 less that of the path's end. It's the largest such rise on the way back from the path's end.", "eV": null}, {"quantity": "largest rise", "definition": "Each method's own largest rise from one state to a later one, between the reactants and the products, among the states that it calculated. In r²SCAN+rVV10 it's from the path's end to the products apart. In CCSD(T) on a cluster, HSE06-D3(BJ) and RPBE it would be the barrier, and is left out.", "eV": {"r²SCAN+rVV10": 1.02, "CCSD(T) on a cluster": null, "HSE06-D3(BJ)": null, "rev-vdW-DF2": 1.01, "RPBE": null, "ωB97M-V": 0.9}, "agreement": "The slab's 3 methods with dispersion span 0.12 eV, or 12% of r²SCAN+rVV10's value."}, {"quantity": "adsorption energy", "definition": "The energy of the adsorbed complex less that of the reactants apart. It's negative where the gas binds, before it reacts. Only places near the reacting sites were searched.", "eV": {"r²SCAN+rVV10": -0.77, "CCSD(T) on a cluster": -0.69, "HSE06-D3(BJ)": -0.72, "rev-vdW-DF2": -0.7, "RPBE": -0.27, "ωB97M-V": -0.69}, "agreement": "The slab's 4 methods with dispersion agree on the sign, and span 0.08 eV, or 10% of r²SCAN+rVV10's value. RPBE, without dispersion, has the same sign as r²SCAN+rVV10."}, {"quantity": "reaction energy", "definition": "The energy of the products apart less that of the reactants apart. It's negative where the step releases energy. The surface after was relaxed from this path's end, and may not be in its lowest form.", "eV": {"r²SCAN+rVV10": -0.36, "CCSD(T) on a cluster": -0.32, "HSE06-D3(BJ)": -0.26, "rev-vdW-DF2": -0.28, "RPBE": -0.57, "ωB97M-V": -0.32}, "agreement": "The slab's 4 methods with dispersion agree on the sign, and span 0.10 eV, or 28% of r²SCAN+rVV10's value. RPBE, without dispersion, has the same sign as r²SCAN+rVV10."}, {"quantity": "reaction energy to the lowest product found", "definition": "The same equation's energy, to the lowest product of a separate search over sites and conformers, which a learned potential proposed and DFT relaxed. No path to that product was calculated. This case's series take this value. Its route or site, before it relaxed: at the grafted Si, with the molecule's proton passed on by an OH bonded to one Si. In it O98 is bonded to H132 and Si74; Si112 is bonded to O105, O130, C117 and C113; O130 is bonded to O131 and Si112; H132 is bonded to O98.", "eV": {"r²SCAN+rVV10": -0.43, "HSE06-D3(BJ)": -0.35, "rev-vdW-DF2": -0.36, "RPBE": -0.64, "ωB97M-V": -0.4}, "agreement": "The slab's 4 methods with dispersion agree on the sign, and span 0.08 eV, or 19% of r²SCAN+rVV10's value. RPBE, without dispersion, has the same sign as r²SCAN+rVV10."}, {"quantity": "reaction energy before anything leaves", "definition": "The energy of the path's end less that of the reactants apart.", "eV": {"r²SCAN+rVV10": -1.38, "CCSD(T) on a cluster": -1.25, "HSE06-D3(BJ)": -1.28, "rev-vdW-DF2": -1.29, "RPBE": -0.96, "ωB97M-V": -1.23}, "agreement": "The slab's 4 methods with dispersion agree on the sign, and span 0.15 eV, or 11% of r²SCAN+rVV10's value. RPBE, without dispersion, has the same sign as r²SCAN+rVV10."}, {"quantity": "desorption energy of what leaves", "definition": "The energy of the products apart less that of the path's end. It includes the surface's relaxation afterwards, and no barrier to it was searched for.", "eV": {"r²SCAN+rVV10": 1.02, "CCSD(T) on a cluster": 0.93, "HSE06-D3(BJ)": 1.01, "rev-vdW-DF2": 1.01, "RPBE": 0.4, "ωB97M-V": 0.9}, "agreement": "The slab's 4 methods with dispersion agree on the sign, and span 0.12 eV, or 12% of r²SCAN+rVV10's value. RPBE, without dispersion, has the same sign as r²SCAN+rVV10."}], "notes": ["Where two minima follow each other on the path, the saddle between them wasn't located. They can differ in conformation or in bonding.", "No rate is given, since the barrier or the vibrations that were calculated don't support one."], "states": {"about": "All of these are r²SCAN+rVV10's, unless a key names another method. An atom's number is its place in the cell, and a bonded neighbour is any atom within about 1.3 times the sum of the covalent radii, which at a saddle can be a mere contact. Energies count from the surface before the step, with any arriving gas far away. An imaginary wavenumber is from DFT's curvature along a direction that the optimiser's model gave, so its size is a lower limit. Stiff vibrations are the harmonic ones above 1300 cm⁻¹, of the atoms around the reacting bonds alone. A slab's gap and edges are those of the whole thin slab at its k-points, surface states and underside included, so they aren't the material's own. Where a molecule has no bound empty level, its LUMO is a state of its box. The dipole is the whole cell's, and is positive where its positive end is on top.", "in_order": [{"state": "the surface before the step", "is": "a minimum", "lengths_Å": {"H102–N122": 1.59, "O98–H102": 1.03, "Si112–N122": 1.76}, "stiff_vibrations_per_cm": [2486], "bonded_neighbours_Å": {"O98": "H102 1.03, Si74 1.61", "H102": "O98 1.03", "Si112": "O105 1.64, N122 1.76, C113 1.85, C117 1.85", "N122": "C121 1.47, C123 1.47, Si112 1.76"}, "bader_charges_e": {"O98": -1.52, "H102": 0.63, "Si112": 3.11, "N122": -1.48}, "gap_eV": {"r²SCAN+rVV10": 5.12, "HSE06-D3(BJ)": 5.95}, "band_edges_from_the_vacuum_eV": {"r²SCAN+rVV10": {"highest_filled": -6.12, "lowest_empty": -1.0}, "HSE06-D3(BJ)": {"highest_filled": -6.81, "lowest_empty": -0.86}}, "dipole_e_Å": 0.48}, {"state": "the arriving gas", "is": "a molecule of H₂O₂", "lengths_Å": {"O130–H132": 0.97}, "stiff_vibrations_per_cm": [1395, 3759], "bonded_neighbours_Å": {"O130": "H132 0.97, O131 1.45", "H132": "O130 0.97"}, "bader_charges_e": {"O130": -0.57, "H132": 0.57}, "homo_lumo_gap_eV": {"r²SCAN+rVV10": 5.92, "HSE06-D3(BJ)": 7.33}}, {"state": "the adsorbed complex", "is": "a minimum off the path, the lowest that was found with the gas whole, which may lie at another site", "energy_eV": -0.77, "lengths_Å": {"O130–H132": 1.0, "H132–O98": 1.63, "O131–H104": 1.81}, "stiff_vibrations_per_cm": [1320, 1529, 2298, 3110], "bonded_neighbours_Å": {"O98": "H102 1.04, Si74 1.62", "H104": "O100 0.97", "O130": "H132 1.00, O131 1.45", "O131": "H133 0.97, O130 1.45", "H132": "O130 1.00"}, "bader_charges_e": {"O98": -1.51, "H104": 0.64, "O130": -0.64, "O131": -0.6, "H132": 0.65, "sum over the atoms from the gas": -0.01}, "gap_eV": {"r²SCAN+rVV10": 4.94, "HSE06-D3(BJ)": 5.87}, "dipole_e_Å": 0.72}, {"state": "the path's start", "is": "a minimum", "energy_eV": -0.16, "lengths_Å": {"Si112–O130": 4.01, "H132–O98": 1.61, "H102–N122": 1.57, "O130–H132": 1.0, "O98–H102": 1.06, "Si112–N122": 1.79}}, {"state": "saddle 1", "is": "a saddle", "energy_eV": -0.16, "lengths_Å": {"Si112–O130": 4.0, "H132–O98": 1.57, "H102–N122": 1.44, "O130–H132": 1.01, "O98–H102": 1.11, "Si112–N122": 1.8}, "angles_deg": {"H132–O130–Si112": 76, "N122–Si112–O130": 54, "O130–H132–O98": 160, "H102–O98–H132": 88, "O98–H102–N122": 170, "Si112–N122–H102": 113}, "imaginary_wavenumber_per_cm": 160, "stiff_vibrations_per_cm": [1497, 1651, 2989], "bonded_neighbours_Å": {"O98": "H102 1.11, Si74 1.61", "H102": "O98 1.11", "Si112": "O105 1.64, N122 1.80, C113 1.85, C117 1.86", "N122": "C121 1.48, C123 1.48, Si112 1.80", "O130": "H132 1.01, O131 1.45", "H132": "O130 1.01"}, "bader_charges_e": {"O98": -1.52, "H102": 0.61, "Si112": 3.1, "N122": -1.45, "O130": -0.65, "H132": 0.64}, "gap_eV": {"r²SCAN+rVV10": 5.43, "HSE06-D3(BJ)": 6.33}, "dipole_e_Å": 0.32}, {"state": "intermediate 1", "is": "a minimum", "energy_eV": -0.32, "lengths_Å": {"Si112–O130": 4.01, "H132–O98": 1.34, "H102–N122": 1.06, "O130–H132": 1.08, "O98–H102": 1.66, "Si112–N122": 1.86}}, {"state": "intermediate 2", "is": "a minimum", "energy_eV": -0.21, "lengths_Å": {"Si112–O130": 3.46, "H132–O98": 1.48, "H102–N122": 1.1, "O130–H132": 1.04, "O98–H102": 1.49, "Si112–N122": 1.86}}, {"state": "saddle 2", "is": "a saddle", "energy_eV": 0.05, "lengths_Å": {"Si112–O130": 2.3, "H132–O98": 1.25, "H102–N122": 1.05, "O130–H132": 1.17, "O98–H102": 1.7, "Si112–N122": 1.9}, "angles_deg": {"H132–O130–Si112": 112, "N122–Si112–O130": 72, "O130–H132–O98": 155, "H102–O98–H132": 73, "O98–H102–N122": 171, "Si112–N122–H102": 107}, "imaginary_wavenumber_per_cm": 260, "stiff_vibrations_per_cm": [1422, 1540, 1768, 2884], "bonded_neighbours_Å": {"O98": "H132 1.25, Si74 1.59", "H102": "N122 1.05", "Si112": "O105 1.64, C113 1.86, C117 1.87, N122 1.90", "N122": "H102 1.05, C123 1.49, C121 1.49, Si112 1.90", "O130": "H132 1.17, O131 1.44", "H132": "O130 1.17, O98 1.25"}, "bader_charges_e": {"O98": -1.55, "H102": 0.5, "Si112": 3.09, "N122": -1.34, "O130": -0.69, "H132": 0.64}, "gap_eV": {"r²SCAN+rVV10": 5.22, "HSE06-D3(BJ)": 6.21}, "dipole_e_Å": 0.6}, {"state": "intermediate 3", "is": "a minimum", "energy_eV": -0.23, "lengths_Å": {"Si112–O130": 1.86, "H132–O98": 0.99, "H102–N122": 1.02, "O130–H132": 1.69, "O98–H102": 2.06, "Si112–N122": 2.02}}, {"state": "saddle 3", "is": "a saddle", "energy_eV": -0.16, "lengths_Å": {"Si112–O130": 1.78, "H132–O98": 0.98, "H102–N122": 1.01, "O130–H132": 1.73, "O98–H102": 2.3, "Si112–N122": 2.38}, "angles_deg": {"H132–O130–Si112": 117, "N122–Si112–O130": 68, "O130–H132–O98": 161, "H102–O98–H132": 61, "O98–H102–N122": 134, "Si112–N122–H102": 104}, "imaginary_wavenumber_per_cm": 87, "stiff_vibrations_per_cm": [1457, 3379, 3504], "bonded_neighbours_Å": {"O98": "H132 0.98, Si74 1.61", "H102": "N122 1.01", "Si112": "O105 1.67, O130 1.78, C113 1.86, C117 1.87", "N122": "H102 1.01, C121 1.47, C123 1.47", "O130": "O131 1.47, Si112 1.78", "H132": "O98 0.98"}, "bader_charges_e": {"O98": -1.5, "H102": 0.4, "Si112": 3.07, "N122": -1.09, "O130": -0.82, "H132": 0.64}, "gap_eV": {"r²SCAN+rVV10": 5.0, "HSE06-D3(BJ)": 6.02}, "dipole_e_Å": 0.44}, {"state": "the path's end", "is": "a minimum", "energy_eV": -1.38, "lengths_Å": {"Si112–O130": 1.68, "H132–O98": 1.11, "H102–N122": 1.02, "O130–H132": 3.63, "O98–H102": 3.06, "Si112–N122": 5.9}, "stiff_vibrations_per_cm": [1345, 1458, 1468, 1550, 3486], "bonded_neighbours_Å": {"O98": "H132 1.11, Si74 1.60", "H102": "N122 1.02", "Si112": "O105 1.64, O130 1.68, C117 1.85, C113 1.85", "N122": "H102 1.02, C121 1.47, C123 1.47", "O130": "O131 1.47, Si112 1.68", "H132": "O98 1.11"}, "bader_charges_e": {"O98": -1.51, "H102": 0.39, "Si112": 3.14, "N122": -1.08, "O130": -0.85, "H132": 0.61}, "gap_eV": {"r²SCAN+rVV10": 5.32, "HSE06-D3(BJ)": 6.43}, "dipole_e_Å": 0.36}, {"state": "the surface after the step", "is": "a minimum", "lengths_Å": {"Si112–O130": 1.68, "H132–O98": 0.96, "O130–H132": 2.86}, "stiff_vibrations_per_cm": [3839], "bonded_neighbours_Å": {"O98": "H132 0.96, Si74 1.64", "Si112": "O105 1.64, O130 1.68, C117 1.85, C113 1.85", "O130": "O131 1.47, Si112 1.68", "H132": "O98 0.96"}, "bader_charges_e": {"O98": -1.43, "Si112": 3.14, "O130": -0.84, "H132": 0.62}, "gap_eV": {"r²SCAN+rVV10": 5.45, "HSE06-D3(BJ)": 6.75}, "band_edges_from_the_vacuum_eV": {"r²SCAN+rVV10": {"highest_filled": -7.0, "lowest_empty": -1.55}, "HSE06-D3(BJ)": {"highest_filled": -7.95, "lowest_empty": -1.21}}, "dipole_e_Å": 0.1}, {"state": "the leaving gas", "is": "a molecule of C₂H₇N", "lengths_Å": {"H102–N122": 1.01}, "stiff_vibrations_per_cm": [1477, 3517], "bonded_neighbours_Å": {"H102": "N122 1.01", "N122": "H102 1.01, C121 1.45, C123 1.45"}, "bader_charges_e": {"H102": 0.34, "N122": -1.03}, "homo_lumo_gap_eV": {"r²SCAN+rVV10": 5.15, "HSE06-D3(BJ)": 5.61}}]}, "structures": {"about": "Positions in Å of the reacting groups and the atoms that hold them, with the vacuum along +z. The slab is periodic in its plane, so two bonded atoms may be printed a cell apart. The minima and saddles are r²SCAN+rVV10's.", "the path's start": "Si74 1.23 10.59 12.50; O98 1.45 11.09 14.02; H102 2.21 10.79 14.69; O105 4.95 11.53 14.21; Si112 4.78 11.05 15.77; C113 5.13 12.46 16.92; C117 6.01 9.73 16.20; C121 2.39 10.83 17.13; N122 3.12 10.40 15.92; C123 2.95 8.95 15.76; H124 2.50 11.90 17.28; H125 2.76 10.30 18.02; H126 1.33 10.60 17.01; H127 3.49 8.60 14.88; H128 1.89 8.72 15.64; H129 3.32 8.40 16.64; O130 1.39 13.19 15.50; O131 2.81 13.38 15.26; H132 1.20 12.37 14.96; H133 2.89 13.36 14.29", "saddle 1": "Si74 1.23 10.60 12.51; O98 1.46 11.09 14.02; H102 2.25 10.79 14.75; O105 4.95 11.53 14.20; Si112 4.75 11.05 15.75; C113 5.08 12.45 16.93; C117 5.97 9.72 16.22; C121 2.35 10.80 17.09; N122 3.08 10.40 15.86; C123 2.93 8.94 15.69; H124 2.43 11.87 17.24; H125 2.74 10.28 17.96; H126 1.30 10.55 16.98; H127 3.47 8.61 14.81; H128 1.87 8.71 15.56; H129 3.30 8.39 16.56; O130 1.37 13.17 15.47; O131 2.79 13.37 15.25; H132 1.20 12.36 14.91; H133 2.89 13.35 14.28", "saddle 2": "Si74 1.21 10.66 12.48; O98 1.37 11.27 13.94; H102 2.28 10.61 15.21; O105 4.89 11.61 14.24; Si112 4.51 11.39 15.81; C113 4.77 12.74 17.06; C117 5.78 10.13 16.37; C121 2.21 10.67 17.26; N122 2.92 10.34 16.00; C123 3.08 8.87 15.87; H124 2.02 11.74 17.30; H125 2.83 10.37 18.11; H126 1.27 10.12 17.29; H127 3.64 8.64 14.97; H128 2.08 8.42 15.82; H129 3.61 8.48 16.73; O130 2.71 12.71 15.26; O131 3.15 14.05 14.94; H132 2.03 12.21 14.45; H133 3.48 13.94 14.03", "saddle 3": "Si74 1.19 10.57 12.42; O98 1.13 11.14 13.93; H102 1.68 10.91 16.15; O105 4.99 11.71 14.30; Si112 4.38 11.61 15.86; C113 5.11 12.83 17.07; C117 5.22 10.01 16.34; C121 2.28 10.77 18.07; N122 2.45 10.46 16.65; C123 2.34 9.02 16.37; H124 2.24 11.85 18.20; H125 3.13 10.38 18.63; H126 1.37 10.33 18.48; H127 2.53 8.83 15.32; H128 1.35 8.65 16.63; H129 3.08 8.48 16.97; O130 2.87 12.47 15.46; O131 3.21 13.84 15.05; H132 1.82 11.71 14.31; H133 3.45 13.71 14.10", "the path's end": "Si74 1.21 10.55 12.37; O98 1.12 11.11 13.87; H102 -1.74 10.62 14.87; O105 4.94 11.70 14.28; Si112 4.72 12.32 15.78; C113 5.23 14.10 15.81; C117 5.59 11.24 17.00; C121 -0.68 11.11 16.56; N122 -0.84 10.40 15.28; C123 -0.72 8.94 15.41; H124 -0.85 12.17 16.40; H125 0.35 10.98 16.90; H126 -1.37 10.74 17.32; H127 -0.92 8.49 14.44; H128 -1.43 8.54 16.14; H129 0.29 8.69 15.71; O130 3.10 12.17 16.21; O131 2.40 12.91 15.16; H132 0.22 10.82 14.46; H133 1.96 12.17 14.66"}, "notes_on_the_results": {"doubts": ["The path's start lies 0.61 eV above the adsorbed complex. No path up to it was converged, so a higher saddle may lie there. Or a much easier way may start from that complex.", "Another proposed path, which might be lower, came to nothing in DFT. It reacted in another way first."]}, "run_times": ["search for the lowest product with the learned potential PET-MAD and D3(BJ), 2 runs (133 to 139 atoms): 746 to 748 s each on 16 vCPUs (Intel Xeon).", "first guesses at the step's saddles with the learned potential PET-MAD and D3(BJ), 2 runs (133 to 139 atoms): 389 to 473 s each on 16 vCPUs (AMD EPYC, Intel Xeon).", "relaxations with a learned potential, and not DFT, 3 runs (123 to 133 atoms): 40 to 60 s each on one shared H100.", "checks of the proposed structures with the learned potential PET-MAD and D3(BJ), 3 runs (133 to 139 atoms): 60 to 326 s each on 8 vCPUs (AMD EPYC, Intel Xeon).", "r²SCAN+rVV10 relaxation in our DFT code, with the learned potential PET-MAD choosing the steps, 16 runs (112 to 133 atoms): 32 to 151 s each on 16 vCPUs (AMD EPYC, Intel Xeon).", "r²SCAN+rVV10 single point in our DFT code, with a search for lower electronic states, 24 runs (112 to 133 atoms): 43 to 420 s each on 16 vCPUs (AMD EPYC, AMD EPYC 9755, Intel Xeon).", "r²SCAN+rVV10 relaxation of a molecule in our DFT code, with the learned potential PET-MAD choosing the steps, 4 runs (4 to 27 atoms): 18 to 38 s each on 8 vCPUs (AMD EPYC).", "r²SCAN+rVV10 single point of a molecule in our DFT code, with a search for lower electronic states, 4 runs (4 to 27 atoms): 17 to 40 s each on 8 vCPUs (AMD EPYC).", "search for the step's paths with the learned potential PET-MAD and D3(BJ) (133 atoms): 4,794 s on 16 vCPUs (Intel Xeon).", "searches for saddles and their ends with a learned potential, and not DFT, 3 runs (133 atoms): 21 to 231 s each on one shared H100.", "turning groups about their bonds, with no energies: 2 s on 4 vCPUs (Intel Xeon).", "r²SCAN+rVV10 search for saddles and their ends in our DFT code, with the learned potential PET-MAD choosing the steps, 2 runs (133 atoms): 1,603 to 3,114 s each on 16 vCPUs (AMD EPYC, Intel Xeon).", "rev-vdW-DF2 single point in our DFT code, with a search for lower electronic states, 2 runs (123 to 129 atoms): 63 to 66 s each on 16 vCPUs (AMD EPYC).", "RPBE single point in our DFT code, with a search for lower electronic states, 2 runs (123 to 129 atoms): 29 to 40 s each on 16 vCPUs (AMD EPYC).", "HSE06-D3(BJ) single point in our DFT code, with a search for lower electronic states (123 atoms): 433 s on 16 vCPUs (Intel Xeon).", "ωB97M-V single point in our DFT code, with a search for lower electronic states (123 atoms): 1,434 s on 16 vCPUs (AMD EPYC 9755).", "rev-vdW-DF2 single point of a molecule in our DFT code, with a search for lower electronic states, 2 runs (4 to 10 atoms): 15 to 16 s each on 8 vCPUs (AMD EPYC).", "RPBE single point of a molecule in our DFT code, with a search for lower electronic states, 2 runs (4 to 10 atoms): 7 to 8 s each on 8 vCPUs (AMD EPYC).", "HSE06-D3(BJ) single point of a molecule in our DFT code, with a search for lower electronic states, 2 runs (4 to 10 atoms): 15 to 19 s each on 8 vCPUs (AMD EPYC).", "ωB97M-V single point of a molecule in our DFT code, with a search for lower electronic states, 2 runs (4 to 10 atoms): 37 to 49 s each on 8 vCPUs (AMD EPYC).", "HSE06-D3(BJ) single point in our DFT code, with a search for lower electronic states (129 atoms): 14 s on one H200.", "ωB97M-V single point in our DFT code, with a search for lower electronic states (129 atoms): 25 s on one H200.", "rev-vdW-DF2 single points on 6 structures in our DFT code, with a search for lower electronic states (133 atoms): 357 s on 16 vCPUs (Intel Xeon).", "RPBE single points on 6 structures in our DFT code, with a search for lower electronic states (133 atoms): 379 s on 16 vCPUs (Intel Xeon).", "HSE06-D3(BJ) single points on 6 structures in our DFT code, with a search for lower electronic states (133 atoms): 1,072 s on 16 vCPUs (AMD EPYC 9R45).", "ωB97M-V single points on 6 structures in our DFT code, with a search for lower electronic states (133 atoms): 7,700 s on 16 vCPUs (Intel Xeon).", "r²SCAN+rVV10 force constants by finite differences in our DFT code, 7 runs (123 to 133 atoms): 529 to 1,849 s each on 16 vCPUs (AMD EPYC, AMD EPYC 9755, Intel Xeon).", "r²SCAN+rVV10 force constants by finite differences in our DFT code, 2 runs (4 to 10 atoms): 103 to 213 s each on 8 vCPUs (AMD EPYC, Intel Xeon).", "single points of a molecule or a capped cluster in HSE06-D3(BJ), ωB97M-V, r²SCAN+rVV10, in a triple-zeta basis, in our DFT code, 9 runs (4 to 30 atoms): 5 to 80 s each on 8 vCPUs (AMD EPYC, Intel Xeon).", "CCSD(T) of a molecule or a capped cluster in a triple-zeta basis, with MP2 in a quadruple-zeta one, in our DFT code, 2 runs (20 to 26 atoms): 95 to 279 s each on 16 vCPUs (Intel Xeon).", "CCSD(T) of a molecule or a capped cluster in a triple-zeta basis, with MP2 in a quadruple-zeta one, in our DFT code, 2 runs (4 to 10 atoms): 5 to 14 s each on 8 vCPUs (AMD EPYC, Intel Xeon).", "CCSD(T) of a molecule or a capped cluster in a triple-zeta basis, with MP2 in a quadruple-zeta one, in our DFT code, 5 runs (30 atoms): 151 to 1,083 s each on 32 vCPUs (Intel Xeon)."]}